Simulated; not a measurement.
{"formula": "CaAgZnSn2", "space_group": "I-4m2", "property": "Bader charges", "method": {"name": "r²SCAN, with Bader's analysis of the density", "program": "our DFT code", "known_error": "In our tests on over 100 crystals, our DFT code's and VASP's mean charges of an element differed by 0.01 e in the median, and by about 0.3 e at most, in perchlorates, where our DFT code's match a calculation with all the electrons."}, "notes": ["A Bader charge is not an oxidation state: in a salt it's usually smaller, and in an alloy it also counts how the atoms share the space.", "Our own script averages the atoms' charges, and gives any maximum of the density on a bond between two like atoms of a non-metal or metalloid to those atoms.", "Electrons between the atoms, as in an electride, count as an atom's unless the density has a maximum there.", "The values leave out spin–orbit coupling.", "The remaining notes are on the crystal's structure and ground state.", "r²SCAN puts grey tin, the reference for Sn, about 0.1 eV per atom too far below white tin, the metal (against the real difference in Mehl et al., arXiv:2010.07168). So a metal's formation energy can be about 0.1 eV too high for each Sn atom, as our fit to measured intermetallics also finds, with a wide scatter. That changes its energy above the hull only where elemental Sn is a competing phase."], "structure": {"cell": {"a": 4.494, "c": 11.896}, "sites": [["Ca", "2a", 0, 0, 0], ["Ag", "2c", 0, 0.5, 0.25], ["Zn", "2d", 0, 0.5, 0.75], ["Sn", "4e", 0, 0, 0.3827]], "relaxed_in": "r²SCAN", "starting_structure": "a calculated one from the Alexandria database"}, "values": {"mean_charges_e": {"Ca": 1.43, "Ag": -0.4, "Zn": 0.07, "Sn": -0.55}, "mean_basin_volumes_Å3": {"Ca": 16.1, "Ag": 23.6, "Zn": 18.7, "Sn": 30.9}}, "ground_state": {"method": "r²SCAN", "program": "our DFT code", "energy_above_hull_meV_per_atom": 48, "magnetic_order": "none"}, "run_times": {"this_property": ["Our DFT code, r²SCAN single point with Bader charges (5 atoms, 864 k-points): 14 s on 4 vCPUs (AMD EPYC)."]}}